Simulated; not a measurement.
{"conductor": "NiSi2 (fluorite)", "boundary": "Σ17 (223)[1-10] symmetric tilt boundary", "disorientation_deg": 61.9, "series": ["The resistance of grain boundaries in NiSi2 (fluorite): symmetric tilt about [1-10]", "The resistance of the Σ17 (223)[1-10] symmetric tilt boundary in cubic conductors"], "method": "Landauer transmission at zero bias between two semi-infinite perfect crystals, from plane-wave PAW DFT in our DFT code, in r²SCAN, PBEsol and LAK (the meta-GGA of Lebeda, Aschebrock and Kümmel), all on one structure. The junction's potential comes from a slab of 249 atoms, with about 15 Å or more of each crystal, k-points that span 57 Å or more, Fermi–Dirac occupations at 300 K and no search for lower electronic states. Each crystal's potential comes from a bulk run of its own. The plane waves fade out smoothly around 480 eV in r²SCAN, 360 eV in PBEsol and 570 eV in LAK. The conductance per area, G, is averaged over the electrons' energies at 300 K, with the atoms at rest, and is summed over 917 inequivalent k-points in r²SCAN, which the program refined. With G₁ and G₂ the perfect crystals' ballistic conductances, the specific resistance is 1/G − (1/G₁ + 1/G₂)/2, a formula that takes the arriving electrons' directions to be randomised. 1 fΩ m² is 10⁻¹⁵ Ω m². In r²SCAN, PBEsol and LAK we left out the program's second self-consistent run, at 300 K and on refined k-points.", "structure_found_by": "The clean boundary is flat, ordered and at 0 K. 3,161 trials on interatomic potentials, ranked by the learned potential PET-MAD, proposed its forms, at the crystal's own composition. r²SCAN relaxed the best in a periodic bicrystal, whose boundaries are about 13 Å apart, and this is the lowest that ended soundly, or the simplest that ties with it. It was then set between two perfect crystals at r²SCAN's lattice, which were held at the offset of that bicrystal's grains, and r²SCAN relaxed the 25 Å between them again, in a slab with about 7 Å or more of each.", "tests": "On 15 ordered grain boundaries in 11 conductors, 25 Å of each crystal in the slab changed the resistance by at most 0.5%. Relaxing a region about 10 Å thicker around each of those boundaries changed its resistance by at most 2%. As a second code, SIESTA with TBtrans repeated 200 of our smaller ordered boundaries in PBEsol, on the same structures and by the same formula. Of those, 95 had a guest, and 183 were drawn at random. It gave no result on 2 more. Our DFT code's whole resistance differed from SIESTA's by a median 1.3%, and by at most 20%.", "lab_check": "We found no usable measurement of the resistance of a boundary or fault in such a compound. On elemental metals' clean boundaries this method missed its lab check, as in earlier studies, since real polycrystals resisted up to several times as much.", "doubts": ["Some of these results are doubtful; see the notes after them."], "results": {"r²SCAN": {"specific_resistance_fOhm_m2": 3.84, "conductance_per_fOhm_m2": 0.1786, "perfect_crystal's_ballistic_conductance_per_fOhm_m2": 0.568, "percent_of_channels_reflected": 68.5, "program's_estimate_of_the_k_sum's_error_in_the_conductance_percent": 0.8}, "PBEsol": {"specific_resistance_fOhm_m2": 3.09, "conductance_per_fOhm_m2": 0.2113, "perfect_crystal's_ballistic_conductance_per_fOhm_m2": 0.608, "percent_of_channels_reflected": 65.2, "program's_estimate_of_the_k_sum's_error_in_the_conductance_percent": 0.8}, "LAK": {"specific_resistance_fOhm_m2": 4.43, "conductance_per_fOhm_m2": 0.1597, "perfect_crystal's_ballistic_conductance_per_fOhm_m2": 0.546, "percent_of_channels_reflected": 70.7, "program's_estimate_of_the_k_sum's_error_in_the_conductance_percent": 0.8}}, "range_across_methods_as_percent_of_their_mean": 35.4, "resistivity_that_one_such_boundary_across_a_line_every_10_nm_would_add_uOhm_cm": {"r²SCAN": 38.4, "PBEsol": 30.9, "LAK": 44.3}, "copper_calculated_likewise": {"boundary": "Σ5 (210)[001] symmetric tilt boundary", "specific_resistance_fOhm_m2": {"r²SCAN": 0.142, "PBEsol": 0.14, "LAK": 0.146}, "this_boundary's_over_that": {"r²SCAN": 27, "PBEsol": 22, "LAK": 30}}, "the_boundary": {"about": "In r²SCAN, for the clean boundary in the periodic bicrystal. A bond joins unlike atoms within 2.92 Å. An atom is disturbed if its neighbours lie, as a root mean square, over a tenth of the shortest bond from their places in either grain. The grains are distorted even in their middles, so the bicrystal's two boundaries interact. ", "lattice_constants_A": [5.386, 5.386, 5.386], "energy_J_m2": 0.827, "excess_volume_A3_per_A2": 0.48, "repeat's_area_A2": 59.8, "the_boundary's_plane_is": "no mirror or glide plane", "disturbed_atoms_per_nm2": 48.5, "net_bonds_missing_per_nm2": 13.4, "shortest_distances_A": {"bicrystal": {"Ni–Ni": 2.56, "Ni–Si": 2.22, "Si–Si": 2.29}, "bulk": {"Ni–Ni": 3.81, "Ni–Si": 2.33, "Si–Si": 2.69}}}, "its_electrons": {"method": "r²SCAN", "percent_reflected_at_0.15_eV_below_the_Fermi_level_at_it_and_0.15_eV_above": [68, 69, 68], "least_and_most_Bader_charge_e": {"between_the_crystals": {"Si": [0.26, 0.62], "Ni": [-1.07, -0.7]}, "in_the_lower_crystal": {"Ni": -0.99, "Si": 0.49}}}, "structure": {"repeat_in_the_plane_A": [[3.8085, 0.0, 0.0], [0.0, 15.703, 0.0]], "lower_crystal": {"fills_the_heights_below_A": 0.556, "vectors_A": [[-3.8085, 0.0, 0.0], [0.0, -15.703, 0.0], [1.9043, -3.233, 0.6532]], "atoms_A": [["Ni", 0.033, 11.988, -0.26], ["Si", 0.033, 12.45, 2.026], ["Si", 0.033, 13.374, 6.598]]}, "atoms_between_A": [["Si", 1.938, 11.068, 0.707], ["Si", 0.034, 3.217, 0.716], ["Ni", 0.034, 5.522, 1.073], ["Si", 0.034, 7.828, 1.368], ["Si", 1.939, 15.69, 1.376], ["Ni", 1.939, 2.295, 1.705], ["Si", 1.939, 4.599, 2.067], ["Si", 0.036, 12.463, 2.011], ["Ni", 0.035, 14.772, 2.368], ["Si", 0.035, 1.382, 2.693], ["Si", 1.944, 9.22, 2.666], ["Ni", 1.94, 11.539, 2.974], ["Si", 1.939, 13.847, 3.337], ["Si", 0.04, 5.974, 3.366], ["Ni", 0.041, 8.299, 3.641], ["Si", 0.037, 10.611, 3.935], ["Si", 1.941, 2.756, 3.996], ["Ni", 1.945, 5.052, 4.388], ["Si", 1.946, 7.365, 4.615], ["Si", 0.037, 15.237, 4.656], ["Ni", 0.036, 1.842, 4.983], ["Si", 0.041, 4.142, 5.391], ["Si", 1.943, 12.001, 5.249], ["Ni", 1.941, 14.306, 5.637], ["Si", 1.941, 0.921, 5.949], ["Si", 0.048, 8.749, 5.919], ["Ni", 0.038, 11.071, 6.19], ["Si", 0.037, 13.368, 6.594], ["Si", 1.948, 5.512, 6.69], ["Ni", 1.955, 7.828, 6.875], ["Si", 1.945, 10.135, 7.15], ["Si", 0.041, 2.319, 7.283], ["Ni", 0.043, 4.607, 7.734], ["Si", 0.053, 6.93, 7.897], ["Si", 1.941, 14.782, 7.924], ["Ni", 1.945, 1.396, 8.208], ["Si", 0.04, 11.529, 8.479], ["Si", 1.948, 3.695, 8.735], ["Ni", 0.034, 13.85, 8.872], ["Si", 0.041, 0.457, 9.151], ["Si", 1.991, 8.302, 9.195], ["Ni", 1.936, 10.619, 9.352], ["Si", 1.935, 12.876, 9.834], ["Si", 0.052, 5.107, 10.088], ["Ni", 0.075, 7.404, 10.103], ["Si", 0.129, 9.706, 10.442], ["Si", 1.954, 1.847, 10.555], ["Ni", 1.954, 4.115, 11.067], ["Si", 1.971, 6.573, 11.201], ["Si", 0.069, 14.208, 11.215], ["Ni", 0.051, 0.855, 11.339], ["Si", 2.383, 10.941, 11.693], ["Si", 0.039, 3.117, 12.087], ["Ni", 1.979, 13.2, 12.093], ["Si", 1.958, 15.587, 12.23], ["Si", 1.77, 9.283, 13.199], ["Si", 1.877, 4.722, 13.343], ["Ni", 1.824, 7.002, 13.395], ["Si", 0.014, 12.495, 13.463], ["Ni", 3.705, 10.237, 14.167], ["Si", 3.712, 7.911, 14.268], ["Si", 1.894, 0.058, 14.505], ["Si", 3.794, 3.207, 14.608], ["Ni", 1.901, 13.409, 14.649], ["Si", 1.812, 11.142, 15.03], ["Ni", 3.799, 1.004, 15.415], ["Si", 3.8, 14.371, 15.517], ["Si", 1.847, 6.542, 15.585], ["Ni", 1.888, 4.201, 15.66], ["Si", 1.892, 1.943, 16.212], ["Si", 3.749, 9.735, 16.332], ["Ni", 3.753, 7.432, 16.618], ["Si", 3.783, 5.091, 16.711], ["Si", 1.875, 12.947, 16.876], ["Ni", 1.85, 10.639, 17.328], ["Si", 1.85, 8.332, 17.571], ["Si", 3.784, 0.502, 17.585], ["Ni", 3.78, 13.883, 17.854], ["Si", 1.878, 3.725, 18.031], ["Si", 3.759, 11.581, 18.239], ["Ni", 1.879, 1.431, 18.545], ["Si", 1.876, 14.822, 18.815], ["Si", 3.768, 6.951, 18.859], ["Ni", 3.782, 4.633, 19.034], ["Si", 3.783, 2.343, 19.482], ["Si", 1.862, 10.177, 19.565], ["Ni", 1.864, 7.866, 19.852], ["Si", 1.875, 5.547, 20.081], ["Si", 3.775, 13.414, 20.143], ["Ni", 3.767, 11.11, 20.524], ["Si", 3.769, 8.791, 20.82], ["Si", 1.876, 0.961, 20.806], ["Ni", 1.872, 14.348, 21.101], ["Si", 1.865, 12.042, 21.475], ["Si", 3.778, 4.178, 21.377], ["Ni", 3.78, 1.879, 21.776], ["Si", 3.776, 15.273, 22.09], ["Si", 1.869, 7.406, 22.12], ["Ni", 1.874, 5.092, 22.377], ["Si", 1.875, 2.793, 22.756], ["Si", 3.772, 10.648, 22.79], ["Ni", 3.773, 8.337, 23.098], ["Si", 3.777, 6.016, 23.392], ["Si", 1.871, 13.883, 23.4], ["Ni", 1.868, 11.577, 23.752], ["Si", 1.869, 9.26, 24.071], ["Si", 3.776, 1.419, 24.059], ["Ni", 3.775, 14.81, 24.376], ["Si", 3.773, 12.499, 24.724], ["Si", 1.872, 4.64, 24.69], ["Ni", 1.872, 2.332, 25.039]], "upper_crystal": {"fills_the_heights_above_A": 25.207, "vectors_A": [[3.8085, 0.0, 0.0], [0.0, 15.703, 0.0], [-1.9043, 3.233, 0.6532]], "atoms_A": [["Ni", 3.776, 3.715, 12.633], ["Si", 3.776, 3.253, 14.919], ["Si", 3.776, 2.329, 19.492]]}}, "notes_on_the_results": {"doubts": ["Few or none of the search's random starts led straight to this form, so a lower one may well exist.", "The bicrystal in which it was searched was distorted even in its grains' middles, so thicker grains may have another form."]}, "run_times": ["r²SCAN relaxation between two leads, in our DFT code (174 atoms): 187 s on 32 vCPUs (AMD EPYC).", "r²SCAN transmission in our DFT code, in which at least one calculation stopped for want of memory (249 atoms): 506 s on 32 vCPUs (AMD EPYC).", "r²SCAN transmission in our DFT code (249 atoms): 441 s on one H100.", "PBEsol transmission in our DFT code (249 atoms): 3,211 s on 32 vCPUs (AMD EPYC).", "LAK transmission in our DFT code, in which at least one calculation stopped for want of memory: 398 s on 32 vCPUs (AMD EPYC).", "LAK transmission in our DFT code (249 atoms): 508 s on one H100."]}